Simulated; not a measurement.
{"formula": "NaLi2RhH6", "space_group": "P-3m1", "property": "refractive index and optical absorption", "method": {"name": "r²SCAN by independent particles, moved to HSE06's gap, without excitons, local fields, phonons or spin–orbit coupling", "program": "dft", "known_error": "In our tests on 54 crystals with direct gaps over 1.2 eV, it missed the refractive index measured below the gap by 3% on average, while Abbe numbers were about a quarter too high, and absorption near the edge was often only half the measured."}, "notes": ["If this gap lies between the filled and the empty d levels of Rh, excitations within that shell can absorb light far below it.", "The onsets share the error of HSE06's gap. In our tests on 13 compounds of Ru, Rh or Os without moments, to which it gave under 2.3 eV, HSE06's gap was always wider than the measured one, by 0.35 eV on average.", "The remaining notes are on the crystal's structure and ground state.", "The gap in r²SCAN is typically 20 to 30% too narrow, by our tests."], "caution": "Some of these results are doubtful; see the notes after them.", "values": {"refractive_index_at_long_wavelengths": 1.76, "electronic_permittivity": 3.1, "refractive_index_at_589_nm": 1.8, "refractive_index_at_589_nm_by_polarisation": {"across c": 1.83, "along c": 1.76}, "birefringence_at_long_wavelengths": 0.059, "birefringence_at_589_nm": 0.07, "abbe_number": 26, "onset_of_direct_absorption_at_1_per_μm_eV": 4.97, "onset_above_band_gap_eV": 1.05, "onset_of_direct_absorption_at_10_per_μm_eV": 5.57, "direct_absorption_at_589_nm_per_μm": 0, "efficiency_of_an_ideal_solar_cell_0.5_μm_thick_by_direct_absorption_percent": 0.0}, "structure": {"cell": {"a": 4.826, "c": 5.748}, "sites": [["Na", "1a", 0, 0, 0], ["Li", "2d", "1/3", "2/3", 0.4475], ["Rh", "1b", 0, 0, 0.5], ["H", "6i", 0.1589, 0.8411, 0.6699]], "relaxed_in": "r²SCAN", "starting_structure": "a calculated one from the Alexandria database"}, "ground_state": {"method": "r²SCAN", "program": "dft", "energy_above_hull_meV_per_atom": 31, "magnetic_order": "none"}, "notes_on_the_results": {"notes": ["Every transition is moved up by 1.15 eV, which makes the least direct gap 4.70 eV, as in HSE06. The band gap in HSE06 is 3.92 eV, and without phonons nothing is absorbed between the two.", "The transition across r²SCAN's least direct gap, at L, is forbidden or nearly so: its Kane energy 2|p|²/m is under 0.01 eV. The first transition at that point whose mean Kane energy is 1 eV or more lies 0.88 eV higher.", "Some polarisation reaches 1 per μm at 4.94 eV, and at 5.21 eV all of them do, a spread of 0.27 eV. By axis, it is first reached at 4.94 eV across c and 5.21 eV along c.", "Up to 12 eV, the mean ε₂, smoothed by 0.1 eV, has peaks of 4.4 at 6.0 eV, 6.6 at 7.5 eV and 3.3 at 10.9 eV.", "Spin–orbit coupling, which is left out, narrows the band gap by 0.07 eV, and may move the onsets by as much."]}, "run_times": {"this_property": ["HSE06 single point with band energies (10 atoms, 4×4×4 k-mesh, bands at 2 k-points): 11 s on 16 vCPUs (Intel Xeon).", "r²SCAN single point with independent-particle optics (10 atoms, 144 k-points, 52 bands, k·p interpolation between the k-points): 27 s on 4 vCPUs (Intel Xeon).", "r²SCAN single point with independent-particle optics (10 atoms, 144 k-points, 1 k-point for the optics, 22 empty bands): 7 s on 4 vCPUs (Intel Xeon).", "Together these used 5.2 vCPU-minutes."]}}